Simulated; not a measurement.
{"formula": "MgV2O6", "space_group": "C2/m", "property": "phonon spectrum", "method": {"name": "harmonic phonons by finite displacements in r²SCAN+rVV10", "program": "The DFT code for the forces and phonopy 4.13 for the interpolation, with our own scripts for the force constants and sums", "known_error": "In our tests of r²SCAN on insulators without moments, the highest optical frequency at Γ, without any longitudinal shift, was typically 1.3% from the measured one (91 crystals) and the entropy at 298 K 1.2% (62), with nine in ten within about 6 and 4%, but one soft polar mode was 30% too low."}, "notes": ["The force constants are from frozen waves at 14 distinct wavevectors, on a superlattice that is at least 12 Å across.", "The LO–TO splitting is from Born charges and ε∞ found by perturbation theory with r²SCAN.", "The optical frequencies at Γ are without the shift of the longitudinal modes.", "The sums over the modes are given whether or not the crystal survives to each temperature, and leave out anharmonicity and thermal expansion.", "An instability between the calculated wavevectors could be missed, as could a weak one to a uniform strain.", "The Debye temperature is that of a Debye spectrum with the same mean frequency, and can lie far from the usual one, which rests on the sound waves.", "The dispersion's lines are in the reciprocal axes of the conventional cell, and run from Γ up to the wave that doubles the primitive cell. A point with * is interpolated, which is least sure for the lowest branches, and can make a real mode imaginary. At ζ = 0 the longitudinal modes have their shift for that direction.", "Wavevectors q are in the reciprocal axes of the conventional cell.", "The remaining notes are on the crystal's structure and ground state.", "A crystal with this formula and space group has been made, but this one began from another, predicted structure, and needn't have the same arrangement of atoms.", "In our tests on thirteen oxides of pentavalent V, the gap in r²SCAN was from 13% narrower than the measured one to 30% wider, and more often wider."], "values": {"has_imaginary_modes": false, "highest_frequency_cm-1": 1092, "optical_frequencies_at_gamma_cm-1": [134, 134, 158, 171, 195, 197, 253, 258, 259, 342, 356, 366, 381, 388, 400, 408, 601, 606, 608, 640, 848, 881, 1020, 1042], "highest_longitudinal_frequency_at_gamma_cm-1": 1092, "frequencies_at_zone_boundary_cm-1": {"q = (0, 0, 1/2)": [43, 68, 80, 93, 106, 130, 190, 192, 201, 249, 268, 324, 330, 339, 356, 388, 407, 407, 440, 606, 607, 619, 640, 876, 878, 1046, 1055], "q = (1, 0, 1/2)": [67, 80, 102, 131, 144, 169, 178, 200, 227, 253, 258, 261, 330, 337, 344, 391, 393, 399, 429, 602, 605, 608, 642, 860, 972, 1037, 1061], "q = (1, 0, 0)": [76, 85, 111, 125, 138, 159, 172, 200, 205, 247, 273, 311, 333, 343, 347, 373, 374, 393, 437, 587, 605, 617, 642, 914, 924, 1029, 1082], "q = (1/2, 1/2, 1/2)": [126, 137, 147, 148, 184, 205, 210, 231, 258, 286, 295, 335, 346, 354, 371, 392, 395, 424, 428, 618, 629, 745, 763, 852, 892, 993, 998], "q = (1/2, 1/2, 0)": [128, 131, 154, 164, 175, 201, 224, 238, 239, 276, 298, 331, 357, 358, 359, 387, 396, 429, 433, 616, 626, 738, 772, 854, 890, 995, 996]}, "dispersion_cm-1": {"(ζ, 0, 0)": {"ζ = 0": [0, 0, 0, 134, 134, 158, 171, 195, 197, 253, 259, 288, 342, 357, 381, 388, 399, 408, 421, 601, 606, 608, 640, 881, 913, 1042, 1083], "ζ = 1/2": [43, 53, 91, 133, 147, 159, 182, 184, 188, 249, 268, 303, 337, 352, 365, 381, 387, 391, 434, 592, 605, 613, 641, 902, 916, 1035, 1083], "ζ = 1": [76, 85, 111, 125, 138, 159, 172, 200, 205, 247, 273, 311, 333, 343, 347, 373, 374, 393, 437, 587, 605, 617, 642, 914, 924, 1029, 1082]}, "(0, ζ, 0)": {"ζ = 0": [0, 0, 0, 134, 134, 158, 171, 195, 200, 254, 258, 259, 342, 356, 366, 381, 400, 401, 408, 601, 608, 640, 848, 881, 901, 1020, 1042], "ζ = 1/2": [111, 145, 154, 170, 181, 184, 222, 233, 248, 280, 298, 333, 354, 360, 362, 388, 388, 430, 434, 616, 626, 738, 772, 854, 890, 992, 999], "ζ = 1": [76, 85, 111, 125, 138, 159, 172, 200, 205, 247, 273, 311, 333, 343, 347, 373, 374, 393, 437, 587, 605, 617, 642, 914, 924, 1029, 1082]}, "(0, 0, ζ)": {"ζ = 0": [0, 0, 0, 134, 134, 158, 171, 195, 197, 253, 259, 290, 342, 357, 381, 383, 388, 408, 437, 606, 608, 620, 640, 872, 881, 1042, 1058], "ζ = 1/4*": [29, 40, 45, 120, 126, 138, 186, 191, 199, 250, 264, 302, 341, 348, 366, 388, 396, 410, 438, 606, 608, 619, 640, 874, 880, 1044, 1057], "ζ = 1/2": [43, 68, 80, 93, 106, 130, 190, 192, 201, 249, 268, 324, 330, 339, 356, 388, 407, 407, 440, 606, 607, 619, 640, 876, 878, 1046, 1055]}}, "density_of_states": {"bin_width_cm-1": 100, "percent_of_modes": [4, 21, 15, 23, 7, 4, 6, 5, 5, 4, 6]}, "mean_frequency_cm-1": 424, "mean_frequency_by_element_cm-1": {"Mg": 305, "V": 402, "O": 452}, "debye_temperature_of_the_mean_frequency_K": 814, "widest_gap_cm-1": 117, "branch_groups": [{"branches": 19, "range_cm-1": [0, 442], "kinetic_energy_percent": {"O": 64, "V": 21, "Mg": 16}}, {"branches": 6, "range_cm-1": [559, 973], "kinetic_energy_percent": {"O": 71, "V": 28}}, {"branches": 2, "range_cm-1": [992, 1092], "kinetic_energy_percent": {"O": 80, "V": 20}}], "zero_point_energy_meV_per_atom": 78.9, "vibrational_free_energy_meV_per_atom": {"50 K": 79, "100 K": 78, "200 K": 70, "298 K": 55, "600 K": -24, "1000 K": -182}, "vibrational_entropy_J_per_K_mol_atoms": {"50 K": 1.0, "100 K": 4.0, "200 K": 11.2, "298 K": 17.5, "600 K": 31.7, "1000 K": 43.6}, "isochoric_heat_capacity_J_per_K_mol_atoms": {"50 K": 2.3, "100 K": 7.0, "200 K": 13.9, "298 K": 17.7, "600 K": 22.3, "1000 K": 23.9}, "isochoric_specific_heat_at_298_K_J_per_g_K": 0.715, "mean_on_site_force_constant_N_per_m": {"Mg": 149, "V": 754, "O": 270}, "rms_displacement_along_one_axis_at_298_K_Å": {"Mg": 0.09, "V": 0.081, "O": 0.103}, "rms_displacement_along_one_axis_at_0_K_Å": {"Mg": 0.053, "V": 0.04, "O": 0.061}, "rms_displacement_by_axis_at_298_K_Å": {"Mg": {"a": 0.084, "b": 0.08, "c": 0.104}, "V": {"a": 0.085, "b": 0.066, "c": 0.092}, "O": {"a": 0.104, "b": 0.095, "c": 0.11}}}, "measured": ["Measured: heat capacity 39.47 cal/(mol K), or 18.35 J/(K·mol of atoms) (298 K).", "Measured: heat capacity 18.35 J/(K·mol of atoms) (298 K).", "Measured: heat capacity 165.5 J/(mol K) (295.95 K).", "Measured: highest zone-centre phonon 925 cm⁻¹ (powder, Raman).", "Measured: highest zone-centre phonon 922 cm⁻¹ (monoclinic brannerite-type, powder, 300 K, Raman).", "Measured: standard entropy 160.7 J/(mol K), or 17.86 J/(K·mol of atoms) (298 K).", "Measured: standard entropy 161 J/(mol K), or 17.9 J/(K·mol of atoms) (298 K).", "Measured: standard entropy 160.7 J/(mol K) (298 K)."], "structure": {"cell": {"a": 10.234, "b": 3.146, "c": 6.967, "beta": 98.91}, "sites": [["Mg", "2a", 0, 0, 0], ["V", "4i", 0.3224, 0, 0.3064], ["O", "4i", 0.1845, 0, 0.1567], ["O", "4i", 0.1591, 0, 0.567], ["O", "4i", 0.444, 0, 0.1694]], "relaxed_in": "r²SCAN+rVV10", "starting_structure": "a calculated one from the Alexandria database"}, "ground_state": {"method": "r²SCAN+rVV10", "program": "dft", "energy_above_hull_meV_per_atom": 24, "magnetic_order": "none"}, "notes_on_the_results": {"notes": ["The zone's boundary is listed only where a wave doubles the cell. The softest mode there has 44% of its kinetic energy on O, 44% on V and 12% on Mg, and moves the atoms mostly along a. O moves furthest.", "The remaining notes are on the crystal's structure and ground state.", "The crystal lies 24 meV per atom above another structure of this formula, one from the Materials Project in space group Pbcn."]}, "run_times": {"this_property": ["r²SCAN+rVV10 single point, 21 runs (9 atoms, 192 k-points): 11 to 20 s each on 4 vCPUs (AMD EPYC), summing to 6.5 min.", "r²SCAN+rVV10 single point, 148 runs: from 7 s (18 atoms, 96 k-points) to 29 s (36 atoms, 48 k-points) on 16 vCPUs, summing to 43 min.", "r²SCAN DFPT permittivity and Born charges with their ground state (9 atoms, 96 k-points, further k-points of its own for the field's response): 11 s on 16 vCPUs (AMD EPYC).", "phonopy, phonon spectrum and thermal properties from given force constants (9 atoms): 3 s on 4 vCPUs (AMD EPYC).", "phonopy, phonon density of states from given force constants (9 atoms): 2 s on 4 vCPUs (AMD EPYC).", "phonopy, phonon dispersion from given force constants (9 atoms): 2 s on 4 vCPUs (AMD EPYC).", "Together these used 12 vCPU-hours."]}}